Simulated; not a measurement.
{"formula": "NiGa2Te4", "space_group": "P1", "property": "electric field gradients and quadrupole couplings", "method": {"name": "r²SCAN+rVV10", "program": "our DFT code", "known_error": "In our tests on 74 crystals, none a known magnet or with a U, 83 quadrupole couplings lay typically 10% from the measured ones, but small ones can be far off, and in four salts with nearly degenerate d orbitals Fe's Mössbauer splittings were mostly 1.6 to 3 times too large."}, "notes": ["The gradients are for atoms at rest. Vzz is the tensor's principal value of largest size. A coupling is the size of eQVzz/h, for the isotope's tabulated quadrupole moment Q (Stone, IAEA, INDC(NDS)-0833, 2021). A site's number counts its element's sites in the structure's order.", "Spin–orbit coupling is left out, which can move the gradients at and beside Te. In our tests it moved some heavy elements' by next to nothing, and Bi's in Bi₂Se₃ by over half.", "The gradient at Ni is less sure than the known error says. In our repeats of gradients over 0.3 × 10²¹ V/m² that passed our other checks, our DFT code's and VASP's sizes differed by over a quarter at 17 of 48 sites of Ni and 12 of 44 of Ir, against 4% of all others.", "At Ni, Te1, Te2, Te3 and Te4, a coarser mesh of k-points may change the gradient by up to a quarter, or by 0.04 × 10²¹ V/m² where it is small.", "The gradients are those of the magnetic state, whose order, uneven filling of the orbitals or slight distortion can give a site a gradient or an asymmetry that the structure's symmetry forbids. Where it makes a site's atoms differ, the largest is given. An NQR line leaves out the hyperfine field of that order, which would split it.", "The remaining notes are on the crystal's structure and ground state.", "r²SCAN+rVV10 can give a metal moments that are too large, or that the real one lacks, and can choose the wrong order."], "caution": "The crystal's structure or ground state is in some doubt; see the notes after the results.", "values": {"sites": {"Ni": {"Vzz_1e21_V_per_m2": 5.81, "asymmetry": 0.61, "isotope": "61Ni", "quadrupole_coupling_size_MHz": 22.8, "highest_NQR_line_MHz": 12.1}, "Ga1": {"Vzz_1e21_V_per_m2": -0.75, "asymmetry": 0.12, "Vzz_axis": "towards a neighbouring Te", "isotope": "69Ga", "quadrupole_coupling_size_MHz": 3.12, "highest_NQR_line_MHz": 1.56}, "Ga2": {"Vzz_1e21_V_per_m2": 0.97, "asymmetry": 0.31, "Vzz_axis": "at 59° to its shortest bond (to Te)", "isotope": "69Ga", "quadrupole_coupling_size_MHz": 4.0, "highest_NQR_line_MHz": 2.03}, "Te1": {"Vzz_1e21_V_per_m2": -25.4, "asymmetry": 0.73}, "Te2": {"Vzz_1e21_V_per_m2": -32.2, "asymmetry": 0.45}, "Te3": {"Vzz_1e21_V_per_m2": -29.1, "asymmetry": 0.48}, "Te4": {"Vzz_1e21_V_per_m2": -27.2, "asymmetry": 0.53}}}, "structure": {"cell": {"a": 5.762, "b": 5.912, "c": 7.106, "alpha": 67.05, "beta": 66.4, "gamma": 89.76}, "sites": [["Ni", "1a", 0, 0, 0], ["Ga", "1a", 0.4745, 0.4923, 0.0049], ["Ga", "1a", 0.7132, 0.2326, 0.5077], ["Te", "1a", 0.088, 0.6241, 0.2741], ["Te", "1a", 0.3238, 0.4018, 0.7314], ["Te", "1a", 0.5831, 0.0833, 0.2542], ["Te", "1a", 0.8735, 0.8634, 0.7526]], "relaxed_in": "r²SCAN+rVV10", "starting_structure": "a calculated one from the Alexandria database"}, "ground_state": {"method": "r²SCAN+rVV10", "program": "our DFT code", "energy_above_hull_meV_per_atom": 74, "magnetic_order": "antiferromagnetic"}, "notes_on_the_results": {"notes": ["By Löwdin's projections, Ga1's p orbital along the axis of Vzz holds 0.65 electrons, and the two across it 0.64 each on average; Ga2's p orbital along the axis of Vzz holds 0.64 electrons, and the two across it 0.65 each on average. These counts move charge from anions to cations, so they compare only between sites with like neighbours, and to about 0.03 electron. In our tests an imbalance of under 0.2 electron followed the gradient poorly.", "The remaining notes are on the crystal's structure and ground state.", "The crystal's relaxation began in space group I-4 with 7 atoms in the primitive cell, and didn't keep that symmetry.", "Another structure of this formula, one built by analogy in space group Pnma, lies 6 meV per atom below the crystal."]}, "run_times": {"this_property": ["Our DFT code, r²SCAN+rVV10 single point with electric field gradients, 2 runs (14 atoms, spin-polarised): 2.4 min (252 k-points) and 5.8 min (495 k-points) on 16 vCPUs (AMD EPYC).", "Our DFT code, r²SCAN+rVV10 single point (14 atoms, 512 k-points, spin-polarised): 4.9 min on 16 vCPUs (AMD EPYC).", "Together these used 3.5 vCPU-hours."]}}